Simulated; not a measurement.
{"formula": "Ta4Ru5Ga", "space_group": "P4/mmm", "property": "optical response and colour of a metal", "method": {"name": "r²SCAN", "program": "dft", "known_error": "In our tests on 21 metals, its reflectance near 633 nm missed the measured one by 4 percentage points in the median, but by 19 to 28 in copper, TiN and AuAl₂, and in an earlier test by 38 in VN."}, "notes": ["The spectrum is that of independent particles, without local fields or spin–orbit coupling. The free electrons' damping isn't calculated, but taken as 0.1 eV. The transitions between bands are smeared by 0.1 eV, and their lifetimes, which would smooth peaks and dips, are left out.", "A reflectance is a flat surface's at normal incidence, and the colour is that of its mirror reflection in daylight. They and ε are means over polarisations. The film is free-standing and has that mean ε, and the sunlight is AM1.5G. The sphere is far smaller than the wavelength, and a value for a range is a mean over photon energy. The dip is the lowest clear local minimum from 390 to 750 nm, and its place is only rough.", "These are the figures of the magnetic order that is given, and can change much with that order. The plasma energy and colour can be far off if the moments are false.", "The lowest plasmon is taken as the first energy at which ε₁ rises through zero with an ε₂ under 2, or under 5 if that zero is sharp. The strongest peak of energy loss can lie far higher. Over 8 eV ε₁ often grazes zero, so the plasmon can be many eV wide, and another zero could have counted. Its energy hasn't been tested against measurement."], "caution": "The crystal's structure or ground state is in some doubt; see the notes after the results.", "values": {"unscreened_plasma_energy_of_free_electrons_eV": 4.04, "least_unscreened_plasma_energy_over_polarisations_eV": 1.57, "polarisation_of_plasmon_and_onset": "across c", "lowest_plasmon_eV": 16.54, "interband_onset_eV": null, "reflectance_percent": {"450 nm": 54, "550 nm": 51, "633 nm": 50, "650 nm": 50}, "permittivity_at_633_nm": {"ε1": 13, "ε2": 22}, "dip_in_reflectance": {"wavelength_nm": 740, "reflectance_percent": 49}, "interband_ε2": {"0.5 eV": 71, "0.75 eV": 57, "1 eV": 27, "1.25 eV": 22, "1.5 eV": 21, "2 eV": 22, "3 eV": 26, "5 eV": 15}, "colour_CIELAB": {"L*": 77, "a*": 0, "b*": -3, "C*": 3}, "sunlight_absorbed_by_an_opaque_piece_percent": 44, "daylight_through_a_10_nm_film_percent": 18, "width_of_hyperbolic_range_eV": 0.17, "absorption_of_a_small_sphere_in_water_um2_per_um3": {"400 to 700 nm": 7.9, "700 to 1350 nm": 5.2}, "mean_interband_ε2_from_800_to_2500_nm": 38}, "structure": {"cell": {"a": 3.079, "c": 16.138}, "sites": [["Ta", "2g", 0, 0, 0.1046], ["Ta", "2g", 0, 0, 0.3108], ["Ru", "1c", 0.5, 0.5, 0], ["Ru", "2h", 0.5, 0.5, 0.2126], ["Ru", "2h", 0.5, 0.5, 0.4067], ["Ga", "1b", 0, 0, 0.5]], "relaxed_in": "r²SCAN", "starting_structure": "a calculated one from the Alexandria database"}, "ground_state": {"method": "r²SCAN", "program": "dft", "energy_above_hull_meV_per_atom": 89, "magnetic_order": "ferromagnetic", "kind_of_order_is_decided_in_this_method": false}, "notes_on_the_results": {"notes": ["The free electrons' plasma energy is 4.04 eV (4.8 across c and 1.6 along c). The plasmon is given for light polarised across c, where the crystal conducts best. That polarisation's ε₁ first rises through zero at 1.15 eV, but with an ε₂ of 25 that is too damped to count as a plasmon. The lowest zero that is sharp, or has little loss, is the plasmon at 16.54 eV.", "Up to 8 eV, the mean ε₂ of the transitions between bands has a local peak of 27 at 2.9 eV. For light polarised across c, the ε₂ of the transitions between bands is already over 1 at 0.3 eV, the lowest energy that is looked at, so no onset is given. A clear window, in which it stays under 1 just above the plasmon, is looked for only where the plasmon lies under 5 eV.", "At 633 nm, depending on the polarisation, it reflects 51% across c and 48% along c, a contrast of 4 points by the unrounded values.", "The absorption of a small sphere of it in water has no strong, clear peak between 0.5 and 5 eV, but rises to 35 μm² per μm³ by 5 eV. The sphere's plasmon needs ε₁ near −3.5 and a small ε₂.", "From 0.3 eV, the lowest energy that is looked at, to 0.47 eV the crystal is hyperbolic: ε₁ is negative for one polarisation and positive for another, and in both larger in size than ε₂. The loss matters least at 0.30 eV, where ε is −208 + 148i across c and 93 + 48i along c. Its upper end is set by the positive ε₁, and just beyond it ε is 108 + 109i along c.", "The remaining notes are on the crystal's structure and ground state.", "The magnetic order is undecided, since the lowest states are too close to rank with confidence. DFT often gives a metal weak moments that the real one lacks, so this one's may not be real."]}, "run_times": {"this_property": ["r²SCAN single point with independent-particle optics (10 atoms, 576 k-points, 288-point k-mesh for the optics, 167 bands, k·p interpolation between the k-points, spin-polarised): 4.7 min on 4 vCPUs (AMD EPYC)."]}}